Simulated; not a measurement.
{"material": "amorphous SiO₂/largely crystalline HfO₂ with an oxide layer of 75% Ge and 25% Sc", "family": "dipole layers between amorphous silica and largely crystalline hafnia", "design": {"dopant": "Ge", "codopant": "Sc", "share": 25}, "added_cations_1e14_per_cm2": {"Ge": 5.44, "Sc": 1.81}, "method": "Learned potentials made this structure. NEP89 quenched the two films, and PET-MAD relaxed them, and then, with every mass set to 25 u, melted the middle of the stack at 5000 K, held it at 3200 K for 4.5 ps, cooled it to 1400 K in 9 ps and then to 100 K, and relaxed it. r²SCAN at 500 eV (PAW, Γ point, dipole correction) then relaxed it for up to 12 steps, towards 0.12 eV/Å. Atoms tagged 0 stayed where the potentials put them, and those tagged 2 moved as one body. The undoped stacks' and crystalline oxides' values were calculated beforehand in the DFT code, with the same PAW files. A threshold shift is the vacuum step of a blank, which is the same stack with a layer of HfO₂, less this stack's.", "check_against_measurements": "This method missed its check: for six elements, differences between mean shifts were 0.32 V off, where 0.25 was allowed and predicting no change gives 0.44. That supports a large change's direction, and not its size. The other quantities are unchecked. No measured shift was compared for Ge. Measured with Sc alone, in other stacks: −0.05 V for a whole film of its oxide, with fixed charge taken out (Adachi et al., ECS Transactions 11(4), 157, 2007).", "limits": "There is no silicon channel, gate metal or fixed charge, and the layer was put at the interface by hand. The potentials have no explicit long-range electrostatics. PET-MAD's energies favour large dipoles more than r²SCAN's do, so it probably exaggerates differences between layers. The slab's free faces can set its gap. The melt's height is fixed by an assumed volume for each oxide, which the added thickness mostly repeats.", "note": "This is one small glass. Its step scatters from glass to glass by 0.6 to 1.2 V, depending on the layer, so only the mean of many is a prediction. A state's shares are as the DFT code divides it among the atoms, and another division would give other shares.", "zero_of_the_shifts": "The blank only adds HfO₂ to HfO₂, which should shift nothing, yet its vacuum step lies 0.26 ± 0.05 V from that of the stack with no layer, for an unknown cause. So the zero of these shifts is unsure by about that much, and those from the blank were mostly more negative than the measured ones. This layer's mean shift is negative from the blank and positive from the stack with no layer, so the calculation doesn't show which way it moves a threshold.", "threshold_shift_of_all_cells_V": {"mean": -0.176, "standard_error": 0.079, "cells": 125, "mean_from_the_stack_with_no_layer": 0.093}, "r2SCAN": {"vacuum_step_hafnia_less_silica_eV": -1.544, "slab_gap_eV": 4.058, "highest_filled_state_shares": {"Si": 0.0, "O": 0.94, "Hf": 0.04, "Ge": 0.01, "Sc": 0.02}, "lowest_empty_state_shares": {"Si": 0.02, "O": 0.55, "Hf": 0.14, "Ge": 0.27, "Sc": 0.03}, "threshold_shift_V": 0.071, "largest_force_left_eV_per_angstrom": 0.064, "dopants": {"Ge": {"effective_coordination_number": 3.95, "oxygen_bond_angstrom": 1.757, "share_of_its_oxygens_on_Si": 0.05, "share_of_its_oxygens_on_Hf": 0.7}, "Sc": {"effective_coordination_number": 4.48, "oxygen_bond_angstrom": 2.033, "share_of_its_oxygens_on_Si": 0.2, "share_of_its_oxygens_on_Hf": 0.6}}, "Si_O_Si_bridges": 47, "oxygens_on_one_Si": 2, "O_O_bonds": 0}, "structure_from_the_learned_potentials": {"cell_angstrom": [10.5, 10.5, 29.0], "elements": "Si Si O O O O O Si O O Si O O O Si O O O Si O O Si Si O O O O Si O O O O Si O Si O Si O Si O O O O O Si O Si Si Si O O Si Si O O O O O O Si O O O O O Si O Si Si O Si O O O O Hf O Hf Hf Hf O O O O O O Hf Hf Hf O O O Hf Hf Hf O O O O O Hf O O O O Hf Hf O O Hf O Hf O O O Hf Hf O O O Hf Hf O O Hf O Hf Hf O Hf O Hf O O O O O O O O O O O O O O O Ge O O Ge O O Ge O Ge O O Ge Ge O O Sc O O Sc O", "tags": "00011101010000001100100100011011000111101101111110000000010110110001011022212212211211211212211211212222111122221212121212111122212211111111222211111111111111111111111", "positions_angstrom": [[7.484, 8.54, 6.167], [7.099, 0.85, 6.156], [1.597, 6.34, 5.825], [5.273, 10.322, 11.752], [6.076, 6.445, 12.433], [8.121, 9.792, 11.364], [4.735, 9.194, 8.834], [1.842, 8.792, 11.577], [6.748, 2.186, 5.29], [10.435, 0.776, 11.114], [2.865, 2.581, 6.292], [6.34, 3.605, 7.4], [8.898, 7.745, 6.214], [1.711, 3.65, 5.856], [1.023, 4.974, 6.467], [5.766, 0.5, 7.056], [2.938, 4.779, 12.272], [8.078, 4.938, 11.928], [5.43, 6.338, 5.931], [4.28, 2.982, 5.652], [5.561, 3.996, 12.087], [6.027, 9.98, 8.306], [9.657, 0.68, 7.986], [9.82, 3.141, 11.319], [5.428, 6.012, 7.546], [2.886, 7.628, 7.782], [1.308, 4.886, 8.069], [3.987, 3.618, 11.764], [1.698, 6.094, 10.262], [9.919, 5.189, 6.275], [6.623, 0.322, 9.548], [0.292, 5.401, 12.357], [6.574, 5.019, 8.183], [10.076, 2.051, 8.78], [5.82, 3.424, 5.859], [1.608, 2.663, 10.18], [6.781, 0.272, 11.173], [3.802, 2.094, 12.372], [1.786, 5.898, 11.878], [6.456, 7.503, 5.501], [3.58, 0.98, 10.061], [9.779, 5.248, 9.937], [7.07, 8.876, 7.716], [9.595, 6.375, 16.846], [6.537, 5.188, 11.462], [6.438, 5.117, 9.835], [9.615, 4.713, 11.452], [3.827, 0.588, 11.64], [9.634, 9.92, 10.75], [3.097, 2.569, 7.892], [2.08, 8.963, 5.696], [1.762, 10.338, 6.526], [2.645, 7.499, 6.177], [8.332, 1.097, 7.176], [2.472, 10.2, 7.97], [7.482, 9.965, 5.356], [10.321, 6.966, 8.226], [2.516, 8.66, 10.125], [4.007, 6.961, 5.488], [0.567, 5.84, 9.147], [2.627, 10.107, 12.197], [2.395, 1.121, 5.772], [9.51, 9.991, 9.108], [3.949, 3.569, 10.143], [0.201, 0.15, 6.856], [9.241, 6.435, 7.104], [7.943, 5.784, 7.796], [0.09, 2.16, 10.328], [3.154, 8.936, 8.704], [0.206, 8.831, 11.351], [3.04, 2.406, 9.475], [5.884, 4.93, 5.203], [5.625, 4.171, 21.78], [5.627, 7.672, 21.774], [8.152, 0.678, 21.974], [0.413, 0.528, 19.575], [8.15, 7.676, 21.971], [4.368, 0.671, 23.358], [8.125, 9.591, 18.641], [9.618, 4.174, 23.369], [2.898, 7.668, 21.964], [1.413, 4.114, 17.879], [1.669, 5.862, 20.183], [0.378, 0.684, 21.776], [5.085, 6.182, 15.489], [1.726, 9.426, 20.081], [4.37, 4.169, 23.363], [7.938, 2.534, 18.078], [10.394, 10.226, 15.866], [5.658, 2.423, 23.737], [1.107, 0.04, 17.689], [0.374, 4.171, 21.786], [9.618, 7.674, 23.358], [8.229, 5.912, 18.262], [0.482, 4.25, 19.602], [3.219, 2.417, 23.792], [1.369, 7.766, 17.877], [9.685, 6.203, 19.604], [0.41, 9.426, 23.72], [4.212, 0.588, 17.474], [1.787, 9.422, 22.253], [0.376, 7.67, 21.776], [2.902, 0.674, 21.967], [3.22, 9.419, 23.778], [9.05, 0.975, 19.004], [5.285, 1.025, 19.525], [5.346, 4.038, 19.566], [9.113, 3.899, 18.932], [8.469, 5.929, 23.791], [9.622, 0.675, 23.361], [5.629, 0.681, 21.778], [1.783, 2.421, 22.266], [3.47, 3.706, 15.799], [5.658, 9.422, 23.725], [0.534, 3.922, 15.178], [7.034, 5.924, 22.263], [2.986, 9.419, 18.107], [8.15, 4.175, 21.983], [4.644, 5.058, 17.95], [3.22, 5.924, 23.789], [0.621, 7.578, 19.736], [7.037, 9.426, 22.261], [1.141, 2.365, 20.06], [5.935, 2.054, 15.411], [5.591, 7.83, 19.684], [6.789, 0.552, 17.854], [4.367, 7.669, 23.353], [1.782, 5.919, 22.265], [8.471, 9.425, 23.789], [5.408, 4.05, 16.296], [0.409, 5.926, 23.737], [7.034, 2.425, 22.268], [4.429, 9.706, 19.596], [8.81, 2.856, 13.89], [7.124, 7.712, 18.295], [6.076, 9.711, 15.507], [6.834, 9.486, 20.173], [6.557, 5.843, 19.992], [3.905, 7.494, 18.749], [6.575, 4.503, 14.521], [8.471, 2.424, 23.797], [5.658, 5.923, 23.73], [0.41, 2.421, 23.74], [2.899, 4.17, 21.98], [3.51, 8.625, 16.444], [2.126, 7.403, 12.418], [0.602, 1.184, 14.797], [6.302, 6.23, 14.211], [8.708, 9.203, 16.749], [6.854, 2.482, 20.07], [5.628, 0.638, 16.432], [9.751, 9.11, 19.604], [1.951, 6.031, 15.963], [9.998, 2.523, 15.054], [7.334, 4.458, 17.221], [1.881, 4.224, 16.224], [0.575, 8.458, 15.319], [8.832, 10.122, 14.447], [7.702, 9.079, 15.214], [0.594, 7.12, 16.403], [7.51, 7.421, 14.673], [7.05, 1.656, 11.901], [3.741, 6.76, 16.865], [5.758, 2.749, 17.953], [4.127, 2.525, 19.986], [6.964, 2.675, 13.562], [9.168, 1.941, 16.532]]}, "structure_after_r2SCAN": {"cell_angstrom": [10.5, 10.5, 29.0], "elements": "Si Si O O O O O Si O O Si O O O Si O O O Si O O Si Si O O O O Si O O O O Si O Si O Si O Si O O O O O Si O Si Si Si O O Si Si O O O O O O Si O O O O O Si O Si Si O Si O O O O Hf O Hf Hf Hf O O O O O O Hf Hf Hf O O O Hf Hf Hf O O O O O Hf O O O O Hf Hf O O Hf O Hf O O O Hf Hf O O O Hf Hf O O Hf O Hf Hf O Hf O Hf O O O O O O O O O O O O O O O Ge O O Ge O O Ge O Ge O O Ge Ge O O Sc O O Sc O", "tags": "00011101010000001100100100011011000111101101111110000000010110110001011022212212211211211212211211212222111122221212121212111122212211111111222211111111111111111111111", "positions_angstrom": [[7.484, 8.54, 6.167], [7.099, 0.85, 6.156], [1.597, 6.34, 5.825], [5.358, 10.428, 11.787], [6.327, 6.651, 12.242], [8.168, 9.865, 11.389], [4.735, 9.194, 8.834], [1.881, 8.815, 11.591], [6.748, 2.186, 5.29], [10.549, 0.773, 11.085], [2.865, 2.581, 6.292], [6.34, 3.605, 7.4], [8.898, 7.745, 6.214], [1.711, 3.65, 5.856], [1.023, 4.974, 6.467], [5.766, 0.5, 7.056], [2.956, 4.801, 12.242], [8.079, 4.803, 11.854], [5.43, 6.338, 5.931], [4.28, 2.982, 5.652], [5.571, 4.159, 12.117], [6.027, 9.98, 8.306], [9.657, 0.68, 7.986], [9.869, 3.133, 11.231], [5.428, 6.012, 7.546], [2.886, 7.628, 7.782], [1.308, 4.886, 8.069], [4.036, 3.661, 11.767], [1.717, 6.106, 10.245], [9.919, 5.189, 6.275], [6.641, 0.326, 9.539], [0.314, 5.406, 12.332], [6.574, 5.019, 8.183], [10.076, 2.051, 8.78], [5.82, 3.424, 5.859], [1.668, 2.69, 10.152], [6.844, 0.358, 11.159], [3.85, 2.144, 12.37], [1.807, 5.915, 11.858], [6.456, 7.503, 5.501], [3.628, 0.992, 10.071], [9.786, 5.286, 9.942], [7.07, 8.876, 7.716], [10.157, 6.763, 16.523], [6.573, 5.267, 11.402], [6.437, 5.127, 9.807], [9.66, 4.688, 11.433], [3.886, 0.632, 11.656], [9.684, 9.946, 10.765], [3.097, 2.569, 7.892], [2.08, 8.963, 5.696], [1.762, 10.338, 6.526], [2.645, 7.499, 6.177], [8.332, 1.097, 7.176], [2.472, 10.2, 7.97], [7.482, 9.965, 5.356], [10.321, 6.966, 8.226], [2.521, 8.673, 10.126], [4.007, 6.961, 5.488], [0.576, 5.849, 9.142], [2.709, 10.111, 12.202], [2.395, 1.121, 5.772], [9.521, 10.003, 9.123], [4.03, 3.574, 10.143], [0.201, 0.15, 6.856], [9.241, 6.435, 7.104], [7.943, 5.784, 7.796], [0.169, 2.15, 10.286], [3.154, 8.936, 8.704], [0.24, 8.845, 11.374], [3.106, 2.42, 9.475], [5.884, 4.93, 5.203], [6.263, 4.521, 21.442], [6.265, 8.022, 21.435], [8.791, 1.028, 21.636], [1.015, 0.882, 19.234], [8.788, 8.026, 21.633], [5.007, 1.022, 23.019], [8.739, 9.943, 18.294], [10.256, 4.524, 23.031], [3.537, 8.018, 21.626], [2.012, 4.517, 17.541], [2.301, 6.215, 19.847], [1.016, 1.034, 21.438], [5.656, 6.574, 15.327], [2.347, 9.778, 19.735], [5.008, 4.52, 23.025], [8.54, 2.887, 17.776], [10.969, 10.626, 15.519], [6.296, 2.774, 23.399], [1.7, 0.391, 17.348], [1.012, 4.522, 21.448], [10.257, 8.025, 23.02], [8.828, 6.252, 17.962], [1.1, 4.612, 19.271], [3.857, 2.768, 23.454], [1.991, 8.065, 17.526], [10.315, 6.545, 19.274], [1.048, 9.776, 23.382], [4.799, 0.957, 17.151], [2.425, 9.772, 21.915], [1.014, 8.02, 21.438], [3.541, 1.025, 21.629], [3.858, 9.77, 23.44], [9.649, 1.324, 18.694], [5.916, 1.372, 19.222], [5.943, 4.383, 19.268], [9.733, 4.25, 18.595], [9.107, 6.28, 23.453], [10.26, 1.026, 23.023], [6.267, 1.032, 21.44], [2.421, 2.772, 21.928], [4.028, 4.079, 15.466], [6.296, 9.773, 23.387], [1.046, 4.285, 14.905], [7.673, 6.274, 21.924], [3.597, 9.804, 17.778], [8.788, 4.525, 21.645], [5.18, 5.4, 17.694], [3.858, 6.275, 23.451], [1.244, 7.925, 19.395], [7.675, 9.776, 21.923], [1.751, 2.718, 19.708], [6.478, 2.43, 15.138], [6.212, 8.195, 19.348], [7.384, 0.902, 17.524], [5.005, 8.019, 23.014], [2.42, 6.269, 21.927], [9.109, 9.775, 23.451], [5.952, 4.411, 16.039], [1.047, 6.276, 23.399], [7.672, 2.776, 21.93], [5.061, 10.065, 19.27], [9.26, 3.256, 13.703], [7.737, 8.066, 17.965], [6.665, 10.096, 15.15], [7.461, 9.842, 19.833], [7.197, 6.193, 19.662], [4.496, 7.879, 18.461], [7.068, 4.874, 14.295], [9.109, 2.774, 23.458], [6.296, 6.273, 23.391], [1.048, 2.772, 23.402], [3.537, 4.521, 21.642], [4.1, 8.974, 16.138], [2.156, 7.411, 12.409], [1.147, 1.573, 14.414], [6.777, 6.594, 13.984], [9.269, 9.58, 16.382], [7.493, 2.826, 19.747], [6.213, 0.987, 16.116], [10.374, 9.451, 19.234], [2.491, 6.392, 15.57], [10.53, 2.882, 14.752], [7.912, 4.804, 16.936], [2.439, 4.6, 15.874], [1.138, 8.846, 15.0], [9.42, 10.483, 14.074], [8.28, 9.448, 14.839], [1.155, 7.485, 16.051], [8.02, 7.809, 14.243], [7.178, 1.775, 11.805], [4.231, 7.109, 16.624], [6.349, 3.106, 17.669], [4.757, 2.855, 19.717], [7.415, 3.025, 13.299], [9.78, 2.216, 16.235]]}, "run_times": ["melt and quench of 2 cells with the learned potential PET-MAD, 64 runs (167 atoms): 2,068 to 11,118 s each on 4 vCPUs (AMD EPYC, Intel Xeon).", "r²SCAN relaxation, 128 runs (167 atoms): 99 to 1,210 s each on 16 vCPUs (AMD EPYC, Intel Xeon).", "HSE06 single point, 4 runs (167 atoms): 429 to 736 s each on 16 vCPUs (AMD EPYC)."]}